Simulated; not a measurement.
{"formula": "KAg2SbSe4", "space_group": "I-42m", "property": "electric field gradients and quadrupole couplings", "method": {"name": "r²SCAN+rVV10", "program": "dft", "known_error": "In our tests on 74 crystals, 83 quadrupole couplings of various elements lay typically 10% from the measured ones, and within 25% four times in five, though small ones can be far off."}, "notes": ["The gradients are for atoms at rest. Vzz is the tensor's principal value of largest size. A coupling is the size of eQVzz/h, for the isotope's tabulated quadrupole moment Q (Stone, IAEA, INDC(NDS)-0833, 2021).", "Spin–orbit coupling is left out, which can move the gradients at and beside Sb. In our tests it moved some heavy elements' by next to nothing, and Bi's in Bi₂Se₃ by over half.", "The remaining notes are on the crystal's structure and ground state.", "r²SCAN+rVV10 puts Cu's and Ag's filled d levels too high, so such a compound's gap is typically 0.6 to 1.1 eV too narrow, and can close."], "structure": {"cell": {"a": 7.178, "c": 8.65}, "sites": [["K", "2a", 0, 0, 0], ["Ag", "4d", 0, 0.5, 0.25], ["Sb", "2b", 0, 0, 0.5], ["Se", "8i", 0.2031, 0.2031, 0.3372]], "relaxed_in": "r²SCAN+rVV10", "starting_structure": "a calculated one from the Alexandria database"}, "values": {"sites": {"K": {"Vzz_1e21_V_per_m2": 0.34, "asymmetry": 0.0, "isotope": "39K", "quadrupole_coupling_size_MHz": 0.498, "highest_NQR_line_MHz": 0.249}, "Ag": {"Vzz_1e21_V_per_m2": 9.46, "asymmetry": 0.0}, "Sb": {"Vzz_1e21_V_per_m2": 1.62, "asymmetry": 0.0, "Vzz_axis": "along c", "isotope": "121Sb", "quadrupole_coupling_size_MHz": 21.2, "highest_NQR_line_MHz": 6.37}, "Se": {"Vzz_1e21_V_per_m2": 41.3, "asymmetry": 0.56}}}, "ground_state": {"method": "r²SCAN+rVV10", "program": "dft", "energy_above_hull_meV_per_atom": 31, "magnetic_order": "none"}, "notes_on_the_results": {"notes": ["By Löwdin's projections, Sb's p orbital along the axis of Vzz holds 0.87 electrons, and the two across it 0.87 each on average. These counts move charge from anions to cations, so they compare only between sites with like neighbours, and to about 0.03 electron. In our tests an imbalance of under 0.2 electron followed the gradient poorly."]}, "run_times": {"this_property": ["r²SCAN+rVV10 single point with electric field gradients, 2 runs (8 atoms): 17 s (10×10×10 k-mesh) and 21 s (12×12×12 k-mesh) on 16 vCPUs (Intel Xeon).", "r²SCAN+rVV10 single point (8 atoms, 384 k-points): 68 s on 4 vCPUs (Intel Xeon).", "Together these used 15 vCPU-minutes."]}}